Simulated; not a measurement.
{"formula": "Ca4NiAg", "space_group": "C2/c", "property": "relaxed structure and formation energy", "method": {"name": "r²SCAN", "program": "dft", "known_error": "On magnetic metals in our tests, it missed measured formation enthalpies by 0.08 eV per atom and volumes by 2% on average. Its competing phases and elements may have used any of our builds. Put on one zero, their energies agreed within 0.13 meV per atom in nine of ten, but about one magnetic run in fifty ended in another state."}, "notes": ["A learned potential took the relaxation's first steps, and DFT finished it. No distortion of lower symmetry was looked for, except any that an order of spins or orbitals brings, so the crystal may be unstable against one.", "The hull is built from a list of measured and predicted phases of these elements, in the same method. Most of those were relaxed by a learned potential and then loosely by DFT, which in a few left the potential's cell as it was.", "In our tests the cohesive energies of 22 transition metals missed by 0.4 eV per atom on average, and a compound carries its elements' errors in proportion.", "The states at the Fermi level are averaged over about 0.1 eV.", "A label such as Ca1 counts that element's sites, in the structure's order.", "The formation energy is relative to fcc Ca, ferromagnetic fcc Ni and fcc Ag.", "Our list of phases has no other structure of this formula, so none was compared."], "caution": "Some of these results are doubtful; see the notes after them.", "values": {"formation_energy_eV_per_atom": -0.099, "energy_above_hull_meV_per_atom": 61, "cohesive_energy_eV_per_atom": 2.74, "band_gap_eV": 0.0, "states_at_fermi_level_per_eV_per_atom": 0.57, "unenhanced_sommerfeld_coefficient_mJ_per_K2_per_mol_of_atoms": 1.33, "density_g_per_cm3": 3.08, "volume_Å3_per_atom": 29.34, "magnetic_order": "antiferromagnetic", "kind_of_order_is_decided_in_this_method": false, "net_moment_μB_per_formula_unit": 0.0, "dimensions_of_bonding": 3, "is_polar": false, "nearest_neighbours_Å": {"Ca–Ni": 2.9, "Ca–Ag": 3.1}, "neighbours": {"Ca1": "2 Ni at 3.03 and 3.07 Å, 2 Ag at 3.17 and 3.22 Å and 8 Ca at 3.50 to 3.90 Å", "Ca2": "2 Ni at 2.90 and 2.96 Å, 2 Ag at 3.10 and 3.26 Å and 9 Ca at 3.50 to 4.02 Å", "Ni": "8 Ca at 2.90 to 3.07 Å and 2 Ni at 3.26 Å", "Ag": "8 Ca at 3.10 to 3.26 Å"}, "lowest_mixture_of_other_formulas": [{"formula": "Ca3Ag", "space_group": "Pnma", "share_of_atoms": 0.417, "formation_energy_eV_per_atom": -0.178, "structure_is_by_analogy": true}, {"formula": "Ca3Ni2", "space_group": "C2/m", "share_of_atoms": 0.417, "formation_energy_eV_per_atom": -0.102, "structure_is_from": "our own calculations"}, {"formula": "Ca5Ag3", "space_group": "I4/mcm", "share_of_atoms": 0.167, "formation_energy_eV_per_atom": -0.257, "structure_is_from": "the Materials Project"}], "energy_above_that_mixture_meV_per_atom": 61}, "structure": {"cell": {"a": 9.338, "b": 13.731, "c": 6.519, "beta": 122.59}, "sites": [["Ca", "8f", 0.12, 0.1749, 0.0929], ["Ca", "8f", 0.2093, 0.4394, 0.2829], ["Ni", "4e", 0, 0.0016, 0.25], ["Ag", "4e", 0, 0.6351, 0.25]], "relaxed_in": "r²SCAN", "before_relaxation": {"source": "a calculated one from the Alexandria database", "space_group": "C2/c", "cell": {"a": 9.373, "b": 13.778, "c": 6.548, "beta": 122.4}, "sites": [["Ca", "8f", 0.1187, 0.1739, 0.0912], ["Ca", "8f", 0.2102, 0.439, 0.2842], ["Ni", "4e", 0, 0.0015, 0.25], ["Ag", "4e", 0, 0.6354, 0.25]]}}, "notes_on_the_results": {"notes": ["The magnetic order is undecided, since the lowest states are too close to rank with confidence. DFT often gives a metal weak moments that the real one lacks, so this one's may not be real."]}, "run_times": {"relaxation_and_ground_state": ["The learned potential PET-OMat, first guess at the structure, which DFT may not use (12 atoms): 10 s on 4 vCPUs (Intel Xeon).", "r²SCAN single point, 2 runs (12 atoms): 14 s (90 k-points, light settings) and 54 s (36 k-points, spin-polarised) on 4 vCPUs.", "r²SCAN single point, 15 runs: from 10 s (12 atoms, 128 k-points, spin-polarised, light settings) to 2.3 min (24 atoms, 64 k-points, spin-polarised, light settings) on 16 vCPUs (AMD EPYC), summing to 14 min.", "r²SCAN relaxation, 2 runs (12 atoms, 120 k-points): 14 s (4 steps) and 44 s (spin-polarised, 5 steps) on 16 vCPUs (AMD EPYC).", "r²SCAN single point with band energies (24 atoms, 144 k-points, bands at 127 k-points, spin-polarised): 3.6 min on 16 vCPUs (AMD EPYC).", "Together these used 5.2 vCPU-hours."]}}